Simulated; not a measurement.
{"formula": "SnO", "space_group": "Pmn2_1", "property": "electric field gradients and quadrupole couplings", "method": {"name": "r²SCAN+rVV10", "program": "dft", "known_error": "In our tests on 74 crystals, 83 quadrupole couplings of various elements lay typically 10% from the measured ones, and within 25% four times in five, though small ones can be far off."}, "notes": ["The gradients are for atoms at rest. Vzz is the tensor's principal value of largest size. A coupling is the size of eQVzz/h, for the isotope's tabulated quadrupole moment Q (Stone, IAEA, INDC(NDS)-0833, 2021).", "Spin–orbit coupling is left out, which can move the gradients at and beside Sn. In our tests it moved some heavy elements' by next to nothing, and Bi's in Bi₂Se₃ by over half.", "The remaining notes are on the crystal's structure and ground state.", "A real form can lie above another if it is made at high pressure or temperature. DFT can also misrank two forms, as r²SCAN puts rutile above anatase, and hcp Co above bcc.", "The gap in r²SCAN+rVV10 is typically 20 to 30% too narrow, by our tests."], "caution": "The crystal's structure or ground state is in some doubt; see the notes after the results.", "values": {"sites": {"Sn": {"Vzz_1e21_V_per_m2": -24.8, "asymmetry": 0.39}, "O": {"Vzz_1e21_V_per_m2": -6.42, "asymmetry": 0.1, "Vzz_axis": "at 77° to its shortest bond (to Sn)", "isotope": "17O", "quadrupole_coupling_size_MHz": 3.97, "highest_NQR_line_MHz": 1.19}}}, "structure": {"cell": {"a": 3.303, "b": 5.757, "c": 4}, "sites": [["Sn", "2a", 0, 0.2295, 0], ["O", "2a", 0, 0.8935, 0.2154]], "relaxed_in": "r²SCAN+rVV10", "starting_structure": "a calculated one from the Materials Project"}, "ground_state": {"method": "r²SCAN+rVV10", "program": "dft", "energy_above_hull_meV_per_atom": 130, "magnetic_order": "none"}, "notes_on_the_results": {"notes": ["By Löwdin's projections, O's p orbital along the axis of Vzz holds 1.81 electrons, and the two across it 1.60 each on average. These counts move charge from anions to cations, so they compare only between sites with like neighbours, and to about 0.03 electron. They can explain a change of tens of percent in a gradient, but no smaller one.", "The remaining notes are on the crystal's structure and ground state.", "Another structure of this formula, a measured one (COD 1100021) in space group P4/nmm, lies 91 meV per atom below the crystal."]}, "run_times": {"this_property": ["r²SCAN+rVV10 single point with electric field gradients (4 atoms, 490 k-points): 5 s on 4 vCPUs (AMD EPYC).", "r²SCAN+rVV10 single point (4 atoms, 490 k-points): 6 s on 4 vCPUs (AMD EPYC).", "Together these used 44 vCPU-seconds."]}}